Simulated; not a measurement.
{"formula": "PbB5O7F3", "space_group": "Cmc2_1", "property": "infrared spectrum", "method": {"name": "r²SCAN, from the harmonic vibrations at Γ and the Born charges", "program": "dft", "known_error": "In our tests of r²SCAN on 200 measured infrared and Raman lines of 41 crystals, half of the frequencies were within 1.6% and nine in ten within 7%, soft ones worst, but no intensity was compared with a measurement."}, "notes": ["By symmetry, the optical modes are 22A2, seen in Raman spectra alone; and 25A1 + 21B1 + 25B2, seen in both Raman and infrared spectra.", "Only a few kinds of bond are examined in naming a mode's motion, so it may also stretch others.", "The lines are at their harmonic, transverse frequencies. Stability away from Γ wasn't calculated. Intensities are areas, averaged over directions and for a mole of the formula as it's written. A relative one has the largest as 100, and is null where symmetry forbids the line. Brackets give the direction of the field that is absorbed. Only the main shares of the kinetic energy are given.", "r²SCAN can greatly overstate the polar distortion of a salt of Pb or Bi, and the frequencies and the static permittivity may then be well off.", "The values leave out spin–orbit coupling.", "The remaining notes are on the crystal's structure and ground state.", "The gap in r²SCAN is typically 20 to 30% too narrow, by our tests.", "With spin–orbit coupling a gap in r²SCAN is usually too narrow, so it needn't be nearer the real one than the gap without."], "structure": {"cell": {"a": 10.05, "b": 8.762, "c": 8.091}, "sites": [["Pb", "4a", 0, 0.232, 0], ["B", "4a", 0, 0.178, 0.3879], ["B", "8b", 0.1354, 0.3586, 0.5794], ["B", "8b", 0.2327, 0.2386, 0.3241], ["O", "4a", 0, 0.3136, 0.503], ["O", "8b", 0.1142, 0.1751, 0.2805], ["O", "8b", 0.1526, 0.2816, 0.7363], ["O", "8b", 0.2417, 0.3223, 0.4657], ["F", "4a", 0, 0.0471, 0.4931], ["F", "8b", 0.1327, 0.4819, 0.1036]], "relaxed_in": "r²SCAN", "starting_structure": "a measured one from the Crystallography Open Database"}, "values": {"infrared_active_lines": 71, "strongest_line_cm-1": 997, "its_intensity_km_per_mol": 2239, "total_intensity_km_per_mol": 14030, "highest_polar_longitudinal_frequency_cm-1": 1479, "lines": [{"frequency_cm-1": 39, "symmetry": "A2", "relative_intensity": null, "raman_active": true, "kinetic_energy": "F 52%, O 39%"}, {"frequency_cm-1": 57, "symmetry": "A1 (∥ c)", "relative_intensity": 0, "raman_active": true, "kinetic_energy": "Pb 89%"}, {"frequency_cm-1": 75, "symmetry": "B2 (∥ b)", "relative_intensity": 0, "raman_active": true, "kinetic_energy": "Pb 89%"}, {"frequency_cm-1": 79, "symmetry": "A2", "relative_intensity": null, "raman_active": true, "kinetic_energy": "Pb 95%"}, {"frequency_cm-1": 80, "symmetry": "B1 (∥ a)", "relative_intensity": 0, "raman_active": true, "kinetic_energy": "F 48%, O 39%"}, {"frequency_cm-1": 88, "symmetry": "A1 (∥ c)", "relative_intensity": 1, "raman_active": true, "kinetic_energy": "F 46%, O 29%"}, {"frequency_cm-1": 91, "symmetry": "B2 (∥ b)", "relative_intensity": 3, "raman_active": true, "kinetic_energy": "Pb 47%, O 29%"}, {"frequency_cm-1": 93, "symmetry": "B1 (∥ a)", "relative_intensity": 5, "raman_active": true, "kinetic_energy": "Pb 38%, F 32%, O 23%"}, {"frequency_cm-1": 103, "symmetry": "A1 (∥ c)", "relative_intensity": 5, "raman_active": true, "kinetic_energy": "O 40%, Pb 37%"}, {"frequency_cm-1": 111, "symmetry": "A2", "relative_intensity": null, "raman_active": true, "kinetic_energy": "F 64%, O 33%"}, {"frequency_cm-1": 122, "symmetry": "B1 (∥ a)", "relative_intensity": 2, "raman_active": true, "kinetic_energy": "O 64%"}, {"frequency_cm-1": 128, "symmetry": "B2 (∥ b)", "relative_intensity": 0, "raman_active": true, "kinetic_energy": "F 48%, O 34%"}, {"frequency_cm-1": 142, "symmetry": "B2 (∥ b)", "relative_intensity": 0, "raman_active": true, "kinetic_energy": "F 48%, O 48%"}, {"frequency_cm-1": 144, "symmetry": "B1 (∥ a)", "relative_intensity": 0, "raman_active": true, "kinetic_energy": "F 58%, O 40%"}, {"frequency_cm-1": 152, "symmetry": "A1 (∥ c)", "relative_intensity": 0, "raman_active": true, "kinetic_energy": "O 39%, F 38%"}, {"frequency_cm-1": 154, "symmetry": "A2", "relative_intensity": null, "raman_active": true, "kinetic_energy": "O 65%, B 17%, F 16%"}, {"frequency_cm-1": 161, "symmetry": "A1 (∥ c)", "relative_intensity": 0, "raman_active": true, "kinetic_energy": "O 64%, F 26%"}, {"frequency_cm-1": 194, "symmetry": "A2", "relative_intensity": null, "raman_active": true, "kinetic_energy": "F 60%, O 32%"}, {"frequency_cm-1": 209, "symmetry": "B2 (∥ b)", "relative_intensity": 0, "raman_active": true, "kinetic_energy": "F 57%, O 35%"}, {"frequency_cm-1": 231, "symmetry": "A1 (∥ c)", "relative_intensity": 0, "raman_active": true, "kinetic_energy": "F 54%, O 42%"}, {"frequency_cm-1": 239, "symmetry": "A2", "relative_intensity": null, "raman_active": true, "kinetic_energy": "O 67%, B 20%"}, {"frequency_cm-1": 277, "symmetry": "B1 (∥ a)", "relative_intensity": 0, "raman_active": true, "kinetic_energy": "F 64%, O 24%"}, {"frequency_cm-1": 278, "symmetry": "B2 (∥ b)", "relative_intensity": 0, "raman_active": true, "kinetic_energy": "O 56%, F 34%"}, {"frequency_cm-1": 281, "symmetry": "A2", "relative_intensity": null, "raman_active": true, "kinetic_energy": "O 49%, F 37%"}, {"frequency_cm-1": 295, "symmetry": "B1 (∥ a)", "relative_intensity": 0, "raman_active": true, "kinetic_energy": "O 55%, F 38%"}, {"frequency_cm-1": 297, "symmetry": "A1 (∥ c)", "relative_intensity": 0, "raman_active": true, "kinetic_energy": "F 75%, O 19%"}, {"frequency_cm-1": 303, "symmetry": "B2 (∥ b)", "relative_intensity": 1, "raman_active": true, "kinetic_energy": "F 65%, O 29%"}, {"frequency_cm-1": 315, "symmetry": "A2", "relative_intensity": null, "raman_active": true, "kinetic_energy": "O 61%, F 28%"}, {"frequency_cm-1": 323, "symmetry": "A1 (∥ c)", "relative_intensity": 0, "raman_active": true, "kinetic_energy": "O 53%, F 35%"}, {"frequency_cm-1": 326, "symmetry": "B1 (∥ a)", "relative_intensity": 0, "raman_active": true, "kinetic_energy": "O 71%, F 22%"}, {"frequency_cm-1": 338, "symmetry": "B2 (∥ b)", "relative_intensity": 0, "raman_active": true, "kinetic_energy": "O 66%, F 20%"}, {"frequency_cm-1": 381, "symmetry": "A1 (∥ c)", "relative_intensity": 1, "raman_active": true, "kinetic_energy": "O 79%"}, {"frequency_cm-1": 401, "symmetry": "B2 (∥ b)", "relative_intensity": 0, "raman_active": true, "kinetic_energy": "O 59%, F 22%, B 19%"}, {"frequency_cm-1": 408, "symmetry": "B1 (∥ a)", "relative_intensity": 1, "raman_active": true, "kinetic_energy": "O 59%, B 24%, F 17%"}, {"frequency_cm-1": 418, "symmetry": "A2", "relative_intensity": null, "raman_active": true, "kinetic_energy": "O 63%, B 21%, F 16%"}, {"frequency_cm-1": 429, "symmetry": "B2 (∥ b)", "relative_intensity": 0, "raman_active": true, "kinetic_energy": "O 74%, B 16%"}, {"frequency_cm-1": 446, "symmetry": "A2", "relative_intensity": null, "raman_active": true, "kinetic_energy": "O 54%, F 25%, B 21%"}, {"frequency_cm-1": 461, "symmetry": "A1 (∥ c)", "relative_intensity": 0, "raman_active": true, "kinetic_energy": "O 67%, F 19%"}, {"frequency_cm-1": 492, "symmetry": "A1 (∥ c)", "relative_intensity": 0, "raman_active": true, "kinetic_energy": "O 58%, F 33%"}, {"frequency_cm-1": 493, "symmetry": "B1 (∥ a)", "relative_intensity": 0, "raman_active": true, "kinetic_energy": "O 50%, F 37%"}, {"frequency_cm-1": 500, "symmetry": "B2 (∥ b)", "relative_intensity": 2, "raman_active": true, "kinetic_energy": "O 57%, F 28%, B 15%"}, {"frequency_cm-1": 520, "symmetry": "A2", "relative_intensity": null, "raman_active": true, "kinetic_energy": "F 48%, O 40%"}, {"frequency_cm-1": 535, "symmetry": "B1 (∥ a)", "relative_intensity": 0, "raman_active": true, "kinetic_energy": "O 54%, B 33%"}, {"frequency_cm-1": 553, "symmetry": "A1 (∥ c)", "relative_intensity": 3, "raman_active": true, "kinetic_energy": "F 47%, O 32%, B 21%"}, {"frequency_cm-1": 556, "symmetry": "A2", "relative_intensity": null, "raman_active": true, "kinetic_energy": "O 67%, B 22%"}, {"frequency_cm-1": 556, "symmetry": "B2 (∥ b)", "relative_intensity": 1, "raman_active": true, "kinetic_energy": "F 46%, O 42%"}, {"frequency_cm-1": 586, "symmetry": "B2 (∥ b)", "relative_intensity": 1, "raman_active": true, "kinetic_energy": "O 47%, B 42%"}, {"frequency_cm-1": 586, "symmetry": "A1 (∥ c)", "relative_intensity": 0, "raman_active": true, "kinetic_energy": "O 66%, F 24%"}, {"frequency_cm-1": 595, "symmetry": "B1 (∥ a)", "relative_intensity": 0, "raman_active": true, "kinetic_energy": "O 71%, B 23%"}, {"frequency_cm-1": 603, "symmetry": "A1 (∥ c)", "relative_intensity": 1, "raman_active": true, "kinetic_energy": "O 60%, B 31%"}, {"frequency_cm-1": 637, "symmetry": "B2 (∥ b)", "relative_intensity": 0, "raman_active": true, "kinetic_energy": "O 70%, F 17%"}, {"frequency_cm-1": 665, "symmetry": "A1 (∥ c)", "relative_intensity": 2, "raman_active": true, "kinetic_energy": "B 70%, O 28%"}, {"frequency_cm-1": 667, "symmetry": "B1 (∥ a)", "relative_intensity": 31, "raman_active": true, "kinetic_energy": "O 47%, B 47%"}, {"frequency_cm-1": 668, "symmetry": "A2", "relative_intensity": null, "raman_active": true, "kinetic_energy": "B 62%, O 35%"}, {"frequency_cm-1": 671, "symmetry": "B2 (∥ b)", "relative_intensity": 7, "raman_active": true, "kinetic_energy": "B 67%, O 32%"}, {"frequency_cm-1": 691, "symmetry": "B1 (∥ a)", "relative_intensity": 0, "raman_active": true, "kinetic_energy": "B 59%, O 36%"}, {"frequency_cm-1": 700, "symmetry": "B2 (∥ b)", "relative_intensity": 2, "raman_active": true, "kinetic_energy": "O 54%, B 32%"}, {"frequency_cm-1": 718, "symmetry": "A2", "relative_intensity": null, "raman_active": true, "kinetic_energy": "O 62%, B 32%"}, {"frequency_cm-1": 721, "symmetry": "A1 (∥ c)", "relative_intensity": 8, "raman_active": true, "kinetic_energy": "B 46%, O 46%"}, {"frequency_cm-1": 770, "symmetry": "A2", "relative_intensity": null, "raman_active": true, "kinetic_energy": "B 62%, O 35%", "motion": "stretches B–O"}, {"frequency_cm-1": 774, "symmetry": "B1 (∥ a)", "relative_intensity": 18, "raman_active": true, "kinetic_energy": "O 58%, B 35%", "motion": "stretches B–O"}, {"frequency_cm-1": 783, "symmetry": "A2", "relative_intensity": null, "raman_active": true, "kinetic_energy": "O 92%"}, {"frequency_cm-1": 801, "symmetry": "B1 (∥ a)", "relative_intensity": 6, "raman_active": true, "kinetic_energy": "O 72%, B 20%"}, {"frequency_cm-1": 803, "symmetry": "B2 (∥ b)", "relative_intensity": 11, "raman_active": true, "kinetic_energy": "O 58%, F 21%, B 21%"}, {"frequency_cm-1": 817, "symmetry": "A1 (∥ c)", "relative_intensity": 0, "raman_active": true, "kinetic_energy": "O 74%", "motion": "stretches B–O"}, {"frequency_cm-1": 829, "symmetry": "B2 (∥ b)", "relative_intensity": 12, "raman_active": true, "kinetic_energy": "O 50%, B 47%", "motion": "stretches B–O"}, {"frequency_cm-1": 846, "symmetry": "A1 (∥ c)", "relative_intensity": 2, "raman_active": true, "kinetic_energy": "O 44%, B 44%"}, {"frequency_cm-1": 865, "symmetry": "B1 (∥ a)", "relative_intensity": 24, "raman_active": true, "kinetic_energy": "O 57%, B 42%"}, {"frequency_cm-1": 937, "symmetry": "B2 (∥ b)", "relative_intensity": 21, "raman_active": true, "kinetic_energy": "B 53%, O 38%"}, {"frequency_cm-1": 964, "symmetry": "A1 (∥ c)", "relative_intensity": 7, "raman_active": true, "kinetic_energy": "B 55%, O 35%"}, {"frequency_cm-1": 966, "symmetry": "A2", "relative_intensity": null, "raman_active": true, "kinetic_energy": "B 60%, O 26%", "motion": "stretches B–F and B–O"}, {"frequency_cm-1": 989, "symmetry": "A1 (∥ c)", "relative_intensity": 32, "raman_active": true, "kinetic_energy": "B 69%, O 28%", "motion": "stretches B–O"}, {"frequency_cm-1": 992, "symmetry": "A2", "relative_intensity": null, "raman_active": true, "kinetic_energy": "B 68%, O 28%", "motion": "stretches B–O"}, {"frequency_cm-1": 997, "symmetry": "A1 (∥ c)", "relative_intensity": 100, "raman_active": true, "kinetic_energy": "B 70%, O 27%", "motion": "stretches B–O"}, {"frequency_cm-1": 1006, "symmetry": "B1 (∥ a)", "relative_intensity": 9, "raman_active": true, "kinetic_energy": "B 78%", "motion": "stretches B–F"}, {"frequency_cm-1": 1030, "symmetry": "B2 (∥ b)", "relative_intensity": 5, "raman_active": true, "kinetic_energy": "B 65%, O 26%", "motion": "stretches B–F and B–O"}, {"frequency_cm-1": 1044, "symmetry": "B2 (∥ b)", "relative_intensity": 58, "raman_active": true, "kinetic_energy": "B 66%, O 30%", "motion": "stretches B–O and B–F"}, {"frequency_cm-1": 1054, "symmetry": "A2", "relative_intensity": null, "raman_active": true, "kinetic_energy": "O 55%, B 45%", "motion": "stretches B–O"}, {"frequency_cm-1": 1064, "symmetry": "B1 (∥ a)", "relative_intensity": 13, "raman_active": true, "kinetic_energy": "B 63%, O 37%", "motion": "stretches B–O"}, {"frequency_cm-1": 1065, "symmetry": "A1 (∥ c)", "relative_intensity": 4, "raman_active": true, "kinetic_energy": "B 74%, O 20%", "motion": "stretches B–O and B–F"}, {"frequency_cm-1": 1072, "symmetry": "B2 (∥ b)", "relative_intensity": 0, "raman_active": true, "kinetic_energy": "B 79%, O 20%", "motion": "stretches B–O"}, {"frequency_cm-1": 1181, "symmetry": "A1 (∥ c)", "relative_intensity": 0, "raman_active": true, "kinetic_energy": "O 63%, B 36%", "motion": "stretches B–O"}, {"frequency_cm-1": 1192, "symmetry": "A2", "relative_intensity": null, "raman_active": true, "kinetic_energy": "B 53%, O 46%", "motion": "stretches B–O"}, {"frequency_cm-1": 1204, "symmetry": "B1 (∥ a)", "relative_intensity": 54, "raman_active": true, "kinetic_energy": "O 52%, B 48%", "motion": "stretches B–O"}, {"frequency_cm-1": 1206, "symmetry": "B2 (∥ b)", "relative_intensity": 0, "raman_active": true, "kinetic_energy": "O 55%, B 45%", "motion": "stretches B–O"}, {"frequency_cm-1": 1334, "symmetry": "A2", "relative_intensity": null, "raman_active": true, "kinetic_energy": "B 74%, O 26%", "motion": "stretches B–O"}, {"frequency_cm-1": 1343, "symmetry": "A1 (∥ c)", "relative_intensity": 53, "raman_active": true, "kinetic_energy": "B 75%, O 25%", "motion": "stretches B–O"}, {"frequency_cm-1": 1365, "symmetry": "B1 (∥ a)", "relative_intensity": 72, "raman_active": true, "kinetic_energy": "B 77%, O 23%", "motion": "stretches B–O"}, {"frequency_cm-1": 1384, "symmetry": "A2", "relative_intensity": null, "raman_active": true, "kinetic_energy": "B 76%, O 23%", "motion": "stretches B–O"}, {"frequency_cm-1": 1411, "symmetry": "B1 (∥ a)", "relative_intensity": 15, "raman_active": true, "kinetic_energy": "B 70%, O 30%", "motion": "stretches B–O"}, {"frequency_cm-1": 1423, "symmetry": "A1 (∥ c)", "relative_intensity": 7, "raman_active": true, "kinetic_energy": "B 67%, O 32%", "motion": "stretches B–O"}, {"frequency_cm-1": 1432, "symmetry": "B2 (∥ b)", "relative_intensity": 17, "raman_active": true, "kinetic_energy": "B 69%, O 31%", "motion": "stretches B–O"}, {"frequency_cm-1": 1456, "symmetry": "B2 (∥ b)", "relative_intensity": 0, "raman_active": true, "kinetic_energy": "B 68%, O 31%", "motion": "stretches B–O"}]}, "ground_state": {"method": "r²SCAN", "program": "dft", "energy_above_hull_meV_per_atom": 0, "magnetic_order": "none"}, "notes_on_the_results": {"notes": ["The Born charges, as means over directions and each element's atoms, are 3.30 for Pb, 2.42 for B, −1.72 for O and −1.13 for F. A line's dipole needn't follow from the mean Born charges, since their principal values run from 0.79 to 3.02 for B, from −2.72 to −0.71 for O and from −2.32 to −0.58 for F."]}, "run_times": {"this_property": ["r²SCAN DFPT Γ-point phonons, permittivity and Born charges with their ground state (32 atoms, 32 k-points, further k-points of its own for the field's response): 2.5 min on 16 vCPUs (Intel Xeon)."]}}